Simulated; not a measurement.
{"material": "amorphous SiO₂/largely crystalline HfO₂ with an oxide layer of 50% Gd and 50% La, at 10.9×10¹⁴ cations/cm²", "family": "thinner and thicker dipole layers between amorphous silica and largely crystalline hafnia", "design": {"dopant": "Gd", "codopant": "La", "share": 50, "cations": 12}, "added_cations_1e14_per_cm2": {"Gd": 5.44, "La": 5.44}, "method": "Learned potentials made this structure. NEP89 quenched the two films, and PET-MAD relaxed them, and then, with every mass set to 25 u, melted the middle of the stack at 5000 K, held it at 3200 K for 4.5 ps, cooled it to 1400 K in 9 ps and then to 100 K, and relaxed it. r²SCAN in VASP at 420 eV (PAW, Γ point, dipole correction) then relaxed it for up to 12 steps, towards 0.12 eV/Å. Atoms tagged 0 stayed where the potentials put them, and those tagged 2 moved as one body. A threshold shift is the vacuum step of a blank, which is the same stack with a layer of HfO₂, less this stack's. The learned potential is poor for open 4f shells, so it melted Y in place of Gd, and only the DFT relaxation tells the two apart. There Gd is trivalent, with its 4f electrons held in the core, so their levels are left out of the gap. Our DFT code has no PAW file of Eu, Gd or Yb with 4f in the core, so VASP calculated these cells. The undoped ones are our DFT code's. The blank's layer has as many cations as this one. What HSE06 adds to the blank is taken from a blank with eight. No cell was tested for whether bonds still join the silica to the hafnia.", "check_against_measurements": "At this dose the method failed its check. With La, Al and Y, mean shifts from the blank were 0.37 V off, where predicting no shift gives 0.29, though the three came out in the measured order. From the stack with no layer, which wasn't the check's zero, they were 0.20 V off. The measured values were interpolated or scaled from other doses, and the other elements and quantities are unchecked at this one. Measured with Gd alone, in other stacks: about −0.35 V from a cap of unknown dose, though +0.11 V without the gate's silicon overlayer (Caraveo-Frescas et al., Applied Physics Letters, 2012). Measured with La alone, in other stacks: −55 mV for each 10¹⁴/cm² (Suarez-Segovia et al., IEEE Electron Device Letters), and −0.35 V from a cap of unknown dose (Sato et al., VLSI Symposium 2008).", "limits": "There is no silicon channel, gate metal or fixed charge, and the layer was put at the interface by hand. The potentials have no explicit long-range electrostatics. PET-MAD's energies favour large dipoles more than r²SCAN's do, so it probably exaggerates differences between layers. The slab's free faces can set its gap. The melt's height is fixed by an assumed volume for each oxide, which the added thickness mostly repeats.", "note": "This is one small glass. Its step scatters from glass to glass by 0.6 to 1.2 V, depending on the layer, so only the mean of many is a prediction. A state's shares are of its weight inside VASP's PAW spheres, and another division would give other shares.", "zero_of_the_shifts": "The blank only adds HfO₂ to HfO₂, which should shift nothing, yet its vacuum step lies 0.41 ± 0.05 V from that of the stack with no layer, for an unknown cause. So the zero of these shifts is unsure by about that much, and those from the blank were mostly more negative than the measured ones.", "threshold_shift_of_all_cells_V": {"mean": -0.717, "standard_error": 0.077, "cells": 127, "mean_from_the_stack_with_no_layer": -0.307}, "r2SCAN": {"vacuum_step_hafnia_less_silica_eV": -0.944, "slab_gap_eV": 4.283, "highest_filled_state_shares": {"Si": 0.0, "O": 0.89, "Hf": 0.01, "La": 0.03, "Gd": 0.06}, "lowest_empty_state_shares": {"Si": 0.0, "O": 0.14, "Hf": 0.86, "La": 0.0, "Gd": 0.0}, "threshold_shift_V": -1.132, "largest_force_left_eV_per_angstrom": 0.252, "dopants": {"Gd": {"effective_coordination_number": 5.7, "oxygen_bond_angstrom": 2.298, "share_of_its_oxygens_on_Si": 0.63, "share_of_its_oxygens_on_Hf": 0.3}, "La": {"effective_coordination_number": 5.0, "oxygen_bond_angstrom": 2.402, "share_of_its_oxygens_on_Si": 0.45, "share_of_its_oxygens_on_Hf": 0.48}}, "Si_O_Si_bridges": 38, "oxygens_on_one_Si": 20, "O_O_bonds": 0}, "structure_from_the_learned_potentials": {"cell_angstrom": [10.5, 10.5, 31.0], "elements": "Si Si Si O O Si O Si O O O O O Si O Si O Si O O O Si O O Si O O O O O Si Si Si O Si Si O Si O O O O Si O Si O O O O O Si Si O O O Si Si O O O Si O O Si O O O O O O O O Hf O O O Hf O O O O O O O O O O O Hf Hf O O O O Hf O Hf Hf Hf Hf Hf O O O O Hf O Hf O Hf Hf O O O O Hf O O Hf O Hf Hf Hf O O Hf Hf O Hf Hf O O O O Hf O O O O O O O O O O La O Gd O O O O La O O O O O La La O O Gd O La O O Gd O La Gd Gd O Gd", "tags": "100000100111101010100010000011111100110000011010001111111110111101101000122212212212222111111221112121211212122211211122211221112212212111221221111111111111111111111111111111", "positions_angstrom": [[5.848, 2.708, 12.536], [4.351, 6.326, 8.909], [2.448, 8.462, 8.06], [2.838, 4.144, 6.22], [7.627, 9.33, 5.362], [5.653, 1.527, 7.809], [4.771, 1.04, 9.126], [7.677, 0.293, 6.056], [6.146, 0.677, 6.49], [7.912, 2.67, 20.424], [7.359, 2.211, 12.312], [4.166, 6.111, 10.512], [6.84, 7.936, 12.212], [7.079, 5.138, 6.162], [9.043, 6.538, 12.371], [1.261, 4.443, 6.47], [2.555, 4.116, 10.405], [0.442, 7.311, 6.41], [4.745, 9.177, 13.004], [1.574, 8.473, 6.676], [0.241, 3.421, 5.668], [9.214, 2.897, 5.985], [0.198, 3.214, 10.292], [8.537, 1.519, 5.326], [8.112, 7.9, 5.992], [5.745, 7.101, 8.75], [7.882, 7.853, 7.613], [10.353, 6.924, 7.861], [1.797, 1.165, 9.473], [9.248, 9.272, 12.741], [0.241, 7.272, 9.414], [9.801, 7.944, 12.006], [7.491, 6.519, 11.737], [0.621, 5.874, 10.173], [7.291, 6.694, 8.602], [4.309, 4.074, 6.898], [2.836, 0.435, 13.616], [6.717, 4.431, 14.893], [3.362, 9.729, 8.408], [4.557, 2.524, 7.21], [8.149, 4.062, 5.6], [8.451, 0.153, 7.474], [8.473, 1.536, 8.342], [9.741, 8.096, 10.378], [3.294, 0.421, 9.527], [7.405, 5.312, 7.754], [1.492, 8.295, 9.348], [3.285, 7.091, 7.974], [7.002, 2.208, 8.412], [9.685, 7.836, 5.558], [3.993, 0.026, 12.585], [0.359, 1.575, 10.265], [7.786, 6.398, 10.105], [4.862, 3.506, 11.49], [0.363, 1.084, 11.784], [1.991, 7.691, 15.894], [5.081, 9.65, 17.333], [9.403, 1.128, 9.624], [5.009, 10.091, 15.769], [4.376, 4.826, 8.333], [3.769, 4.708, 11.316], [6.475, 5.461, 12.353], [3.374, 5.346, 12.756], [1.118, 4.394, 9.7], [0.984, 4.418, 8.089], [3.4, 10.418, 11.066], [5.327, 8.1, 17.745], [9.368, 2.627, 7.583], [3.057, 6.98, 14.869], [7.318, 6.586, 5.428], [1.026, 5.926, 5.832], [5.529, 4.662, 5.972], [1.237, 9.914, 21.597], [3.782, 6.364, 23.852], [6.269, 1.118, 25.611], [3.782, 9.863, 23.854], [6.3, 3.043, 21.549], [6.311, 6.364, 23.654], [1.064, 6.36, 23.675], [10.416, 4.654, 21.995], [6.268, 4.615, 25.608], [3.469, 1.11, 25.672], [1.507, 4.358, 17.129], [8.709, 8.112, 25.674], [1.023, 4.61, 25.631], [6.269, 8.12, 25.604], [9.038, 2.857, 23.86], [0.896, 3.955, 13.875], [6.178, 9.623, 21.463], [3.564, 7.946, 19.224], [2.231, 6.175, 19.643], [2.372, 3.104, 19.546], [4.064, 2.2, 16.499], [6.311, 9.871, 23.65], [2.32, 6.361, 25.255], [7.878, 10.165, 20.354], [1.209, 6.39, 21.468], [9.009, 4.557, 20.398], [10.156, 1.109, 24.155], [9.208, 1.141, 20.158], [7.562, 9.862, 25.239], [4.268, 5.003, 17.99], [1.065, 9.862, 23.674], [10.328, 1.09, 22.023], [5.127, 3.146, 19.9], [2.32, 2.859, 25.254], [7.473, 5.773, 19.716], [10.153, 4.608, 24.157], [5.174, 8.001, 22.14], [7.561, 6.362, 25.241], [2.32, 9.861, 25.255], [9.038, 9.86, 23.858], [10.457, 8.18, 22.002], [2.323, 8.352, 20.879], [6.313, 2.86, 23.652], [1.403, 2.886, 21.572], [6.537, 3.852, 16.442], [7.586, 4.674, 21.932], [7.561, 2.858, 25.241], [3.469, 8.111, 25.671], [4.9, 4.613, 24.135], [3.751, 4.7, 20.0], [6.365, 6.328, 21.491], [1.066, 2.855, 23.672], [3.784, 2.862, 23.856], [9.194, 8.35, 20.144], [0.674, 2.928, 18.201], [2.423, 4.644, 21.667], [4.899, 8.115, 24.133], [4.901, 1.113, 24.135], [9.375, 8.079, 18.194], [1.025, 8.112, 25.632], [8.707, 4.608, 25.672], [10.13, 6.438, 20.187], [10.154, 8.111, 24.157], [5.019, 4.668, 21.928], [2.399, 1.072, 21.369], [7.567, 7.951, 21.313], [1.025, 1.113, 25.632], [8.711, 1.108, 25.673], [0.651, 6.758, 15.699], [9.039, 6.361, 23.862], [3.468, 4.613, 25.67], [5.507, 1.108, 21.851], [2.36, 7.532, 17.48], [9.629, 2.733, 13.484], [10.473, 2.857, 20.189], [5.0, 6.94, 13.303], [5.133, 1.197, 12.665], [8.231, 4.289, 14.466], [1.534, 9.2, 15.501], [4.724, 9.485, 20.114], [9.841, 10.398, 16.634], [5.975, 0.342, 18.019], [0.028, 9.952, 19.972], [3.511, 9.865, 17.879], [0.83, 7.852, 12.546], [5.703, 3.33, 14.08], [3.976, 1.181, 19.458], [7.129, 10.182, 13.168], [9.404, 1.517, 18.211], [1.33, 1.266, 17.313], [1.297, 5.944, 13.636], [5.898, 5.858, 15.066], [6.362, 5.939, 17.75], [7.799, 0.538, 15.202], [9.681, 4.466, 18.415], [2.829, 0.519, 15.893], [4.871, 6.522, 19.977], [3.497, 4.329, 16.018], [6.224, 1.643, 16.274], [0.849, 10.073, 13.275], [0.067, 0.896, 14.74], [0.407, 6.24, 17.938]]}, "structure_after_r2SCAN": {"cell_angstrom": [10.5, 10.5, 31.0], "elements": "Si Si Si O O Si O Si O O O O O Si O Si O Si O O O Si O O Si O O O O O Si Si Si O Si Si O Si O O O O Si O Si O O O O O Si Si O O O Si Si O O O Si O O Si O O O O O O O O Hf O O O Hf O O O O O O O O O O O Hf Hf O O O O Hf O Hf Hf Hf Hf Hf O O O O Hf O Hf O Hf Hf O O O O Hf O O Hf O Hf Hf Hf O O Hf Hf O Hf Hf O O O O Hf O O O O O O O O O O La O Gd O O O O La O O O O O La La O O Gd O La O O Gd O La Gd Gd O Gd", "tags": "100000100111101010100010000011111100110000011010001111111110111101101000122212212212222111111221112121211212122211211122211221112212212111221221111111111111111111111111111111", "positions_angstrom": [[5.878, 2.749, 12.414], [4.351, 6.326, 8.909], [2.448, 8.462, 8.06], [2.838, 4.144, 6.22], [7.627, 9.33, 5.362], [5.653, 1.527, 7.809], [4.759, 1.044, 9.11], [7.677, 0.293, 6.056], [6.146, 0.677, 6.49], [7.656, 2.832, 20.12], [7.396, 2.267, 12.229], [4.132, 6.124, 10.513], [6.796, 7.96, 12.116], [7.079, 5.138, 6.162], [9.034, 6.655, 12.34], [1.261, 4.443, 6.47], [2.516, 4.121, 10.353], [0.442, 7.311, 6.41], [4.641, 9.233, 12.873], [1.574, 8.473, 6.676], [0.241, 3.421, 5.668], [9.214, 2.897, 5.985], [0.12, 3.272, 10.24], [8.537, 1.519, 5.326], [8.112, 7.9, 5.992], [5.745, 7.101, 8.75], [7.882, 7.853, 7.613], [10.353, 6.924, 7.861], [1.764, 1.234, 9.377], [9.184, 9.411, 12.628], [0.216, 7.308, 9.403], [9.726, 8.082, 11.896], [7.484, 6.54, 11.704], [0.593, 5.914, 10.189], [7.291, 6.694, 8.602], [4.309, 4.074, 6.898], [2.844, 0.662, 13.479], [6.661, 4.542, 14.719], [3.362, 9.729, 8.408], [4.557, 2.524, 7.21], [8.149, 4.062, 5.6], [8.451, 0.153, 7.474], [8.473, 1.536, 8.342], [9.648, 8.162, 10.262], [3.252, 0.47, 9.465], [7.405, 5.312, 7.754], [1.485, 8.306, 9.344], [3.285, 7.091, 7.974], [7.002, 2.208, 8.412], [9.685, 7.836, 5.558], [3.971, 0.135, 12.482], [0.344, 1.645, 10.212], [7.807, 6.38, 10.085], [4.868, 3.516, 11.362], [0.382, 1.214, 11.738], [1.908, 7.759, 15.647], [4.96, 9.798, 17.089], [9.407, 1.125, 9.607], [5.006, 10.28, 15.536], [4.376, 4.826, 8.333], [3.741, 4.676, 11.263], [6.474, 5.458, 12.284], [3.312, 5.267, 12.706], [1.072, 4.434, 9.689], [0.984, 4.418, 8.089], [3.302, 10.491, 11.004], [5.178, 8.25, 17.496], [9.368, 2.627, 7.583], [2.97, 6.997, 14.662], [7.318, 6.586, 5.428], [1.026, 5.926, 5.832], [5.529, 4.662, 5.972], [0.959, 10.097, 21.269], [3.534, 6.534, 23.52], [6.021, 1.288, 25.279], [3.534, 10.034, 23.522], [6.034, 3.204, 21.221], [6.063, 6.535, 23.322], [0.816, 6.53, 23.343], [10.166, 4.814, 21.68], [6.02, 4.786, 25.276], [3.221, 1.281, 25.34], [1.274, 4.439, 16.843], [8.46, 8.282, 25.342], [0.775, 4.781, 25.299], [6.021, 8.291, 25.272], [8.79, 3.028, 23.528], [0.88, 3.972, 13.78], [5.912, 9.809, 21.15], [3.354, 8.121, 18.971], [1.996, 6.344, 19.372], [2.102, 3.337, 19.293], [3.982, 2.32, 16.443], [6.062, 10.042, 23.318], [2.072, 6.532, 24.923], [7.634, 10.338, 20.103], [0.968, 6.57, 21.16], [8.753, 4.718, 20.114], [9.908, 1.279, 23.822], [8.946, 1.303, 19.882], [7.313, 10.033, 24.907], [3.994, 5.156, 17.698], [0.817, 10.033, 23.342], [10.042, 1.226, 21.717], [4.863, 3.323, 19.593], [2.072, 3.03, 24.922], [7.276, 6.002, 19.445], [9.905, 4.779, 23.825], [4.93, 8.169, 21.815], [7.313, 6.532, 24.909], [2.072, 10.032, 24.923], [8.79, 10.03, 23.526], [10.183, 8.364, 21.683], [2.042, 8.53, 20.57], [6.065, 3.031, 23.32], [1.159, 3.089, 21.267], [6.463, 4.01, 16.282], [7.322, 4.834, 21.61], [7.313, 3.029, 24.908], [3.22, 8.282, 25.339], [4.652, 4.784, 23.803], [3.499, 4.879, 19.713], [6.118, 6.507, 21.184], [0.818, 3.026, 23.34], [3.536, 3.033, 23.524], [8.927, 8.495, 19.871], [0.43, 3.074, 17.97], [2.17, 4.836, 21.394], [4.651, 8.286, 23.801], [4.653, 1.284, 23.802], [9.154, 8.267, 17.901], [0.776, 8.283, 25.3], [8.459, 4.779, 25.34], [9.891, 6.606, 19.899], [9.906, 8.282, 23.825], [4.771, 4.838, 21.619], [2.094, 1.248, 21.024], [7.299, 8.133, 21.017], [0.777, 1.283, 25.3], [8.463, 1.278, 25.341], [0.543, 6.867, 15.414], [8.79, 6.531, 23.53], [3.219, 4.783, 25.338], [5.255, 1.286, 21.55], [2.205, 7.665, 17.241], [9.588, 2.731, 13.521], [10.207, 3.0, 19.92], [4.878, 6.981, 13.116], [5.184, 1.225, 12.502], [8.194, 4.403, 14.342], [1.53, 9.27, 15.239], [4.432, 9.673, 19.842], [9.747, 10.427, 16.562], [5.815, 0.456, 17.875], [-0.26, 10.111, 19.649], [3.366, 9.989, 17.559], [0.784, 7.991, 12.333], [5.674, 3.38, 13.948], [3.659, 1.375, 19.094], [7.03, 10.176, 13.176], [9.164, 1.677, 17.92], [1.246, 1.377, 17.345], [1.142, 5.995, 13.385], [5.83, 5.967, 14.877], [6.103, 6.071, 17.502], [7.85, 0.644, 15.098], [9.441, 4.612, 18.158], [2.633, 0.718, 15.733], [4.634, 6.677, 19.683], [3.298, 4.356, 15.729], [6.224, 1.788, 16.19], [0.886, 10.143, 13.144], [0.213, 0.99, 14.728], [0.189, 6.383, 17.653]]}, "run_times": ["melt and quench of 2 cells with the learned potential PET-MAD, 64 runs (174 atoms): 2,532 to 4,941 s each on 4 vCPUs (AMD EPYC, Intel Xeon).", "r²SCAN relaxation in VASP, 127 runs (174 atoms): 2,236 to 8,205 s each on 16 vCPUs (AMD EPYC, Intel Xeon).", "HSE06 single point in VASP, 4 runs (174 atoms): 1,864 to 2,504 s each on 16 vCPUs (AMD EPYC, Intel Xeon)."]}